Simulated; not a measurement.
{"material": "amorphous Pb₄₈Te₅₂ oxide", "family": "optical oxide films and glasses", "design": {"base": "Pb", "second": "Te", "second_percent": 52, "third": null, "third_percent": 0, "fourth": null, "fourth_percent": 0}, "nominal_atomic_percent": {"O": 60.32, "Pb": 19.05, "Te": 20.63}, "method": "One cell of this glass, which learned potentials quenched from the melt and DFT then relaxed. One cell's values scatter about the glass's. Springs kept the hot anions from pairing. So fast a quench leaves more disorder than a real glass has, and the composition may really crystallise or unmix. VASP then calculated the cells in r²SCAN+rVV10 at one k-point, without spin. A cell counts as relaxed if no force is over 0.15 eV/Å. A learned potential proposes how the ions follow a strain or a field, and directions in which it slides are pinned. That can leave one cell's modulus a fifth too high. The moduli are Voigt's averages, an upper bound. Neighbours are counted within 1.32 times the cation's usual distance to its three nearest anions, and their means are over the cations. The mean bond length averages each kind of bond's median. The formation energy is from the elements' crystals and molecules, whose runs had their own cutoff and k-meshes, with no correction. The electrons' responses are plain r²SCAN's. The spectrum is of independent electrons on a finer mesh, with the empty bands raised by HSE06's shift. Tauc's line is fitted where α is 30,000 to 200,000 per cm, and no gap is given where it ends well below the cells' lowest transitions. The index is at 633 nm, from ε∞ in a finite field, with that spectrum's dispersion.", "check_against_measurements": {"summary": "Against measurements on dense films and bulk glasses of oxides and oxynitrides, this method's mean error, and its root-mean-square error in a change, were: density 1% low and 5% (45 cases); Young's modulus 18% low and 21% (29 cases); index 1% high and 3% (34 cases); dielectric constant κ 3% low and 37% (76 cases); Tauc gap 13% low and 23% (31 cases, and 1 with no value). Over amorphous materials of all sorts, they were 1% high and 2% for 50 bond lengths, and 1% high and 13% for 53 coordination numbers. No formation energy or thermal conductivity was compared.", "properties": {"density": {"bar": "met", "least_change_taken_as_resolved": "12%"}, "Young's modulus": {"bar": "missed, with an error in a change of 21% (23% among films), against a bar of 11% and 64% for predicting no change", "least_change_taken_as_resolved": "26%"}, "refractive index": {"bar": "missed, with an error in a change of 4.1% among films, against a bar of 3.5% and 19% for predicting no change", "least_change_taken_as_resolved": "7%"}, "dielectric constant κ": {"bar": "missed, with an error in a change of 37% (45% among films), against a bar of 15% and 90% for predicting no change", "least_change_taken_as_resolved": "57%"}, "Tauc gap": {"bar": "missed, with an error in a change of 23%, against a bar of 9% and 39% for predicting no change", "least_change_taken_as_resolved": "26%"}, "mean bond length": {"bar": "missed, with an error in a change of 2.7% among films, against a bar of 2% and 22% for predicting no change", "least_change_taken_as_resolved": "4%"}, "mean coordination number": {"bar": "missed, with an error in a change of 13% (15% among films), against a bar of 10% and 69% for predicting no change", "least_change_taken_as_resolved": "17%"}}}, "atoms_in_the_cell": {"O": 61, "Pb": 19, "Te": 21}, "density_g_per_cm3": 6.726, "youngs_modulus_gpa": 30.389, "mean_coordination": 4.575, "mean_bond_length_angstrom": 2.256, "formation_energy_ev_per_atom": -1.205, "bulk_modulus_gpa": 24.39, "shear_modulus_gpa": 11.758, "failures": [], "structure_from_the_learned_potential": {"cubic_cell_side_angstrom": 12.27, "positions_angstrom": {"O": [[11.11, 7.903, 9.582], [0.823, 11.69, 7.87], [10.473, 0.273, 7.854], [10.41, 4.663, 6.043], [5.258, 11.374, 0.875], [2.817, 2.554, 9.514], [0.174, 6.429, 2.18], [4.852, 11.457, 7.141], [4.783, 2.93, 2.855], [6.994, 9.97, 6.453], [10.936, 7.649, 6.969], [8.084, 3.334, 6.342], [9.133, 4.225, 11.283], [2.603, 10.829, 5.5], [0.684, 10.316, 3.395], [11.455, 3.726, 3.307], [12.233, 9.68, 6.015], [6.971, 8.683, 10.538], [7.787, 2.492, 9.543], [0.384, 1.451, 2.098], [1.505, 5.252, 8.83], [4.391, 8.902, 6.493], [6.475, 7.588, 7.555], [8.736, 6.265, 8.195], [4.415, 8.844, 11.807], [12.046, 9.198, 0.929], [5.497, 6.414, 11.536], [9.999, 2.181, 1.384], [4.932, 0.957, 11.079], [7.682, 0.124, 4.267], [1.878, 7.317, 12.031], [8.095, 0.207, 1.559], [1.251, 8.367, 7.999], [1.067, 1.383, 11.568], [0.642, 5.438, 6.321], [4.244, 4.908, 8.481], [8.747, 8.989, 8.399], [8.274, 9.82, 0.984], [10.182, 1.71, 5.55], [6.145, 6.234, 2.442], [7.287, 8.351, 3.765], [3.101, 1.132, 1.394], [10.387, 9.04, 3.346], [1.924, 4.09, 1.974], [5.084, 2.326, 8.196], [2.805, 11.339, 11.712], [3.035, 6.668, 2.578], [9.708, 9.928, 10.793], [9.595, 6.468, 4.26], [0.334, 2.11, 8.491], [7.543, 5.806, 5.81], [6.585, 3.959, 0.175], [8.011, 0.78, 7.091], [4.801, 8.807, 2.754], [8.048, 6.532, 0.001], [3.25, 4.628, 11.068], [7.701, 2.496, 3.018], [2.588, 3.541, 6.5], [7.551, 11.827, 11.186], [10.522, 1.985, 10.34], [4.303, 0.708, 4.819]], "Pb": [[2.192, 8.554, 5.878], [8.801, 11.286, 5.932], [6.439, 0.663, 8.932], [3.189, 6.842, 10.289], [6.082, 2.338, 4.69], [0.498, 11.764, 5.53], [2.755, 2.179, 3.343], [5.872, 1.633, 0.999], [11.575, 7.451, 4.683], [6.86, 4.641, 7.837], [12.033, 7.101, 0.002], [4.527, 4.862, 1.258], [2.729, 8.816, 1.27], [8.826, 7.463, 2.301], [6.644, 10.57, 2.59], [12.173, 3.204, 5.447], [1.005, 3.491, 10.464], [11.26, 5.64, 8.136], [3.002, 1.518, 7.499]], "Te": [[4.404, 3.549, 9.84], [5.7, 9.457, 7.726], [4.701, 11.355, 11.354], [9.199, 8.228, 10.104], [8.98, 11.221, 12.177], [7.334, 5.167, 11.226], [8.894, 4.733, 4.898], [8.944, 1.106, 3.03], [11.806, 9.141, 7.914], [1.62, 0.242, 0.63], [11.974, 0.423, 9.049], [5.604, 7.44, 3.767], [9.431, 2.048, 7.252], [4.462, 11.165, 5.3], [11.437, 10.269, 2.337], [6.171, 8.118, 12.148], [1.581, 5.578, 3.075], [8.305, 7.606, 6.92], [11.695, 3.003, 1.583], [2.408, 5.29, 7.17], [8.889, 2.31, 11.119]]}}, "structure_relaxed_by_dft": {"cubic_cell_side_angstrom": 12.33, "positions_angstrom": {"O": [[11.062, 7.85, 9.416], [0.953, 11.728, 8.126], [10.766, 0.272, 7.856], [10.39, 4.81, 5.942], [5.149, 11.355, 0.821], [2.839, 2.636, 9.747], [0.137, 6.246, 1.689], [4.765, 11.445, 7.133], [5.114, 2.866, 3.054], [6.972, 10.05, 6.469], [10.94, 7.632, 6.815], [8.172, 3.365, 6.665], [9.318, 4.117, 11.339], [2.514, 10.919, 5.365], [1.039, 8.768, 3.267], [11.553, 3.889, 3.434], [12.313, 9.827, 5.944], [6.96, 8.622, 10.415], [7.867, 2.424, 9.733], [0.524, 1.614, 2.476], [1.384, 5.275, 8.852], [4.408, 9.013, 6.241], [6.409, 7.625, 7.452], [8.691, 6.344, 8.172], [4.38, 8.704, 11.644], [11.787, 9.535, 1.063], [5.655, 6.332, 11.543], [10.247, 2.107, 1.596], [5.081, 1.148, 11.254], [7.794, 0.045, 4.334], [1.608, 7.841, 11.774], [8.464, 0.013, 1.66], [1.137, 8.287, 7.88], [0.908, 1.664, 12.091], [0.605, 5.365, 6.315], [4.129, 4.979, 8.549], [8.737, 9.002, 8.311], [8.173, 9.835, 0.785], [10.152, 1.79, 5.648], [6.058, 6.477, 2.2], [7.219, 8.451, 3.696], [3.163, 1.303, 1.619], [10.487, 8.838, 3.513], [2.068, 4.245, 2.131], [5.133, 2.454, 8.393], [2.69, 11.854, 11.799], [3.059, 6.811, 1.821], [9.754, 9.84, 10.759], [9.346, 6.237, 4.019], [0.409, 2.046, 8.761], [7.489, 5.762, 5.848], [6.802, 3.976, 0.255], [8.143, 0.729, 7.287], [4.706, 8.973, 2.767], [8.28, 6.502, 12.308], [3.172, 4.86, 11.155], [7.923, 2.337, 3.051], [2.572, 3.559, 6.625], [8.063, 12.078, 11.206], [10.543, 1.758, 10.456], [4.238, 0.796, 5.056]], "Pb": [[2.042, 8.614, 5.616], [8.84, 11.267, 6.062], [6.478, 0.727, 9.093], [2.963, 7.08, 10.21], [6.332, 2.075, 4.868], [0.473, 12.007, 5.972], [2.989, 2.46, 3.56], [6.173, 1.886, 1.257], [11.451, 6.824, 4.662], [6.805, 4.716, 7.943], [11.868, 7.531, 12.193], [4.534, 4.981, 1.013], [2.771, 9.05, 1.077], [8.803, 7.561, 2.193], [6.664, 10.681, 2.482], [12.227, 3.207, 5.484], [0.927, 3.539, 10.581], [11.221, 5.67, 8.169], [3.093, 1.597, 7.678]], "Te": [[4.351, 3.738, 9.984], [5.587, 9.503, 7.618], [4.551, 11.693, 11.429], [9.141, 8.201, 10.006], [9.255, 11.123, 12.255], [7.58, 5.111, 11.313], [8.78, 4.64, 4.946], [9.186, 0.97, 3.132], [11.791, 9.085, 7.784], [1.629, 0.459, 0.962], [12.068, 0.369, 9.256], [5.552, 7.553, 3.641], [9.508, 2.043, 7.398], [4.374, 11.259, 5.274], [11.91, 9.886, 2.892], [6.142, 8.12, 12.037], [1.64, 5.964, 2.734], [8.226, 7.629, 6.856], [11.863, 3.072, 1.757], [2.342, 5.32, 7.229], [8.959, 2.179, 11.287]]}}, "run_times": ["melt and quench on the learned potential PET-MAD-S 1.6 (with VASP's single points, to correct its pressure), 6 runs (98 to 101 atoms): 4,454 to 5,126 s each on 4 vCPUs (Intel Xeon).", "r²SCAN+rVV10 relaxation in VASP, 6 runs (98 to 101 atoms): 620 to 4,064 s each on 16 vCPUs (AMD EPYC, Intel Xeon).", "r²SCAN response to a field in VASP, 3 runs (98 to 101 atoms): 1,217 to 2,697 s each on 16 vCPUs (AMD EPYC, Intel Xeon).", "r²SCAN+rVV10 force constants in VASP, 3 runs (98 to 101 atoms): 852 to 1,118 s each on 16 vCPUs (AMD EPYC, Intel Xeon).", "r²SCAN+rVV10 elastic constants in VASP, 6 runs (98 to 101 atoms): 1,243 to 1,609 s each on 16 vCPUs (AMD EPYC, Intel Xeon).", "HSE06 levels in VASP, 4 runs (98 to 101 atoms): 313 to 456 s each on 16 vCPUs (AMD EPYC, Intel Xeon).", "r²SCAN optical spectrum in VASP, 4 runs (98 to 101 atoms): 744 to 2,589 s each on 16 vCPUs (AMD EPYC, Intel Xeon).", "r²SCAN response to a field in VASP, with no result: 7,435 s on 16 vCPUs (AMD EPYC)."]}